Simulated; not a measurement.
{"formula": "Li2PbGeS4", "space_group": "I-42m", "property": "the gap, split-off energies, and Rashba and valley splittings of an insulator", "method": {"name": "a study of the band edges with spin–orbit coupling, starting from the crystal as relaxed in r²SCAN", "program": "dft", "settings": {"functional": "r2SCAN"}, "run_in": "r²SCAN with spin–orbit coupling", "as_run": ["The DFT code calculated the crystal again in r²SCAN with spin–orbit coupling, self-consistently and with no atom moved."], "in_general": "The DFT code finds the band edges self-consistently with spin–orbit coupling, on the ground state's structure. A Rashba or other linear coefficient is half the slope at which the spins' branches part, from where time reversal joins them. In r²SCAN, split-off energies lie typically 5% under the measurements in Carrier and Wei (arXiv:cond-mat/0403409). One giant Rashba splitting matches Sakano's photoemission (arXiv:1205.3005). The gaps are too narrow. The DFT code gives the levels and spins. Our own scripts take their differences and slopes, and take the crystal field out of a split-off energy by Hopfield's model."}, "notes": ["The DFT code calculated the crystal again in r²SCAN with spin–orbit coupling, self-consistently and with no atom moved."], "values": {"band_gap_with_spin–orbit_coupling_in_r²SCAN_in_eV": 1.74, "split-off_energy_of_the_valence_edge_in_r²SCAN_in_eV": null, "spin_splitting_at_the_valence_edge_in_r²SCAN_in_meV": 0, "linear_coefficient_of_the_valence_edge's_spin_splitting_in_r²SCAN_in_eV_Å": 0.02, "share_of_Rashba's_pattern_in_the_valence_edge's_spins_in_r²SCAN_in_%": 0, "share_of_the_valence_edge's_spins_on_one_axis_in_r²SCAN_in_%": null, "overall_share_of_the_valence_edge's_spins_on_one_axis_in_r²SCAN_in_%": null, "split-off_energy_of_the_conduction_edge_in_r²SCAN_in_eV": null, "spin_splitting_at_the_conduction_edge_in_r²SCAN_in_meV": 1376, "linear_coefficient_of_the_conduction_edge's_spin_splitting_in_r²SCAN_in_eV_Å": null, "share_of_Rashba's_pattern_in_the_conduction_edge's_spins_in_r²SCAN_in_%": null, "share_of_the_conduction_edge's_spins_on_one_axis_in_r²SCAN_in_%": null, "overall_share_of_the_conduction_edge's_spins_on_one_axis_in_r²SCAN_in_%": null, "valley_splitting_of_the_valence_edge_in_r²SCAN_in_meV": 0}, "structure": {"cell": {"a": 6.523, "c": 7.871}, "sites": [["Li", "4d", 0, 0.5, 0.25], ["Pb", "2a", 0, 0, 0], ["Ge", "2b", 0, 0, 0.5], ["S", "8i", 0.197, 0.197, 0.3388]], "relaxed_in": "r²SCAN", "starting_structure": "a measured one from the Crystallography Open Database"}, "notes_on_the_results": {"notes": ["Band gap with the coupling: 1.74 eV, indirect, from a point near k = (0.49, 0, 0.51) to a point near k = (0.75, 0, 0), against 2.64 eV without it. At the conduction edge's k-point the direct gap is only 74 meV wider. Here k is in the reciprocal axes of the conventional cell.", "Without the coupling, neither edge is a threefold level that lies clear of the other bands, so no split-off energy is given.", "Spins at the valence edge: the band's two branches lie within 1 meV of each other. Near the zone-boundary point k = (0.5, 0, 0.5) they have no splitting that is linear in k, or one with a coefficient under 0.05 eV Å.", "Spins at the conduction edge: the next level's spin isn't opposed to the edge's. The edge and the nearest level with an opposed spin lie 1.38 eV apart. The edge is a valley away from the k-points at which time reversal makes them meet, so it has no linear coefficient."]}, "run_times": {"this_calculation": ["r²SCAN+SOC single point with band energies (8 atoms, 75 k-points, with a search for the band edges over many further k-points): 23 s on 16 vCPUs (AMD EPYC)."]}}